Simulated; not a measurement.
{"formula": "Pb4Zr3TiO12", "space_group": "I4mm", "property": "a calculation that gave no result", "of": {"calculation": "a search for hops corrected by DFT", "settings": {"ion": "Pb", "by": "interstitial", "directions": 1}}, "method": {"name": "a search for hops corrected by DFT, for the crystal as relaxed in r²SCAN", "program": "UPET 0.3.1, and the DFT code"}, "notes": ["The remaining notes are on the crystal's structure and ground state.", "The gap in r²SCAN is typically 20 to 30% too narrow, by our tests.", "With spin–orbit coupling a gap in r²SCAN is usually too narrow, so it needn't be nearer the real one than the gap without."], "structure": {"cell": {"a": 8.148, "c": 8.56}, "sites": [["Pb", "8c", 0.2385, 0.2385, 0], ["Zr", "2a", 0, 0, 0.2901], ["Zr", "4b", 0, 0.5, 0.2836], ["Ti", "2a", 0, 0, 0.774], ["O", "2a", 0, 0, 0.0598], ["O", "2a", 0, 0, 0.57], ["O", "4b", 0, 0.5, 0.0535], ["O", "8d", 0.2405, 0, 0.8204], ["O", "8d", 0.2511, 0, 0.3276]], "relaxed_in": "r²SCAN", "starting_structure": "an ordered model of a disordered alloy, made by putting other elements into a structure from the Materials Project or the Crystallography Open Database and relaxing it with the learned potential PET-OMat"}, "ground_state": {"method": "r²SCAN", "program": "dft", "energy_above_hull_meV_per_atom": 40, "magnetic_order": "none"}, "notes_on_the_results": {"notes": ["No barrier is given for interstitial Pb, since DFT didn't settle the saddle in 10 steps from the learned potential's structure. The search ran in the learned potential PET-MAD, in a supercell of 80 atoms that repeats every 11.5 Å, with the crystal's lattice held. The interstitial is made by adding Pb²⁺, against a uniform background charge. In PET-MAD the perfect supercell is slightly unstable: relaxed from small random shifts, its atoms end up to 0.25 Å from their sites, and its energy falls by 2.6 meV per atom, or 0.21 eV in all. The hops are those of the distorted supercell, with one of each kind standing for the rest. As the potential relaxes it in this supercell, without DFT, the interstitial can rest in several forms. Form A is a pair of Pb atoms 3.10 Å apart that share one Pb site. Form B, which is 0.10 eV higher, is at (0.31, 0.50, 0.07), with 4 O at 2.30 to 2.59 Å and 1 Ti at 2.95 Å. Form C, which is 0.75 eV higher, is at (0.26, 0.26, 0.21), with 4 O at 2.24 to 2.43 Å, 1 more O at 2.93 Å and 1 Ti at 2.95 Å. In r²SCAN, form A is the lowest, and form B is 0.01 eV higher. Energies are counted from the interstitial's lowest form, and the potential's values, in the same supercell, are in brackets. Those, and the lengths of the hops, come from structures that the potential relaxed and DFT didn't. The interstitial's hops calculated in r²SCAN are one from form A to form A, in which 3 atoms move together, by 2.01, 1.95 and 1.95 Å, with its saddle at 0.38 eV (0.24); one from form A to form B, in which 3 atoms move together, by 2.38, 1.99 and 1.24 Å, at 0.43 eV (0.23). DFT's steps broke off before they had settled the saddle at 0.43 eV and the saddle at 0.38 eV, so each of those energies is only the last step's, and is no result. The potential's own energies, on structures that it relaxed and DFT didn't, give 0.24 eV in this supercell. Taken as they stand, DFT's give a path along a, or along a like direction in a separate row at 0.43 eV. That figure comes from a run that broke down, so it is no result. DFT starts each form from the potential's structure, and can relax it into another, so two forms with one energy in DFT may have become the same. The potential's own figures are also in doubt, since the top of a hop that may decide the barrier changes from 0.55 to 0.01 eV between supercells of 80 and 320 atoms. So large a fall of the potential's barrier probably isn't an effect of the cell's size. In 16 of 18 such falls that we tested, the saddle had slid off as it was relaxed again in the larger cell. Within one search, any second potential only recalculates the energies, with no atom moved, and its figures aren't given here.", "The remaining notes are on the crystal's structure and ground state.", "Another structure of this formula, one from the Materials Project in space group Pm, lies 9 meV per atom below the crystal."]}, "run_times": {"this_calculation": ["The learned potential PET-MAD, relaxations and nudged elastic bands for an interstitial's hops (81 atoms, at least 15 paths, minima and saddles relaxed again with 321 atoms): 1.9 h on 16 vCPUs (AMD EPYC).", "The learned potential PET-MAD, finite-difference Hessian to precondition DFT's steps, 4 runs (81 atoms): 67 to 71 s each on 4 vCPUs (Intel Xeon), summing to 4.6 min.", "r²SCAN single point, 26 runs (81 atoms, 1 k-point, charged cell): 22 to 34 s each on 4 vCPUs (AMD EPYC), summing to 12 min.", "Together these used 32 vCPU-hours."]}}